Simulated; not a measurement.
{"fragment": "SiHCl3", "formula": "SiHCl3", "covered_by": "Ir*, 30 in the cell, or 19.1 a nm²", "face": "IrSi(011)", "about": "Part of a network of reactions for the thermal atomic layer deposition of IrSi on itself. The slab was cut from the crystal at rev-vdW-DF2's lattice (a = 5.556, b = 3.295, c = 6.265 Å), and is 7.4 Å thick, with its lowest 50% of atoms held and Si outermost. In rev-vdW-DF2 it had the lowest surface energy, by only 1 to 3%, of 38 endings of 9 low-index faces that aren't polar, each in its smallest cell, at chemical potentials midway between those of the film's equilibria with its two neighbouring solids. In rev-vdW-DF2's tests of this slab with Cl, CO and an adatom, a finer k-mesh than the energies' moved an energy of adsorption by up to 0.03 eV (1.6%), and more held layers by 0.07 eV (4.1%), where the percentages are of those energies' mean size.", "method": "Plane-wave PAW DFT in our DFT code. rev-vdW-DF2 made the structures and vibrations, from starts that learned potentials proposed, and r²SCAN+rVV10, optB88-vdW and RPBE are single points on those structures. optB88-vdW is close kin to rev-vdW-DF2, so their agreement shows little. RPBE has no dispersion, so it binds large fragments too weakly, to the slab and to each other. A star marks what is adsorbed. Energies are electronic, with no zero-point energy unless they say so. PET-MAD ran with D3 dispersion. The slab is Ir48Si48, with its lowest 48 atoms held, in a cell of 1.57 nm² by 27.5 Å, with a dipole correction. Its k-mesh is 2×2 shifted for structures and 2×2 shifted for energies, which are extrapolated from a Gaussian smearing of 0.2 eV. Each energy had a search for lower electronic states. rev-vdW-DF2's also tested for a magnet, and the other methods have spin only where it found one. In a bond or a structure the slab's atoms are marked (s) and the layer's (l), and z is from the slab's highest atom under the layer alone. Atoms count as bonded within 1.22 times the sum of their covalent radii plus 0.1 Å, and hollows of different stacking aren't told apart. Wavenumbers are with the slab held still, so by the reduced mass the stretch of a bond to one of its atoms is too low, by up to about half where that atom is much the lighter. The layer is held still too, so the stretch of a heavy atom's bond to one of its light atoms can be several times too low. The layer serves as the surface. Its atoms stay near their places in the lowest arrangement found in which all touch the slab, and none of the slab's moves by over about 1.8 Å. Each energy is taken against that layer alone. Whatever the equation names is added to the whole layer. Whether such a layer would form, or last at a process's temperature, isn't tested here.", "the_layer_alone_in_rev-vdW-DF2": {"copies_by_their_bonds": {"Ir to 1 Si": 10, "Ir to 1 Ir and 2 Si": 6, "no bond to the slab": 4, "Ir to 1 Ir": 2, "Ir to 1 Ir and 1 Si": 2, "Ir to 2 Ir and 1 Si": 2, "Ir to 4 Ir and 2 Si": 2, "Ir to 4 Ir and 3 Si": 2}, "contacts_of_bonding_length_between_copies": {"Ir–Ir": 92}}, "known_errors": ["Against 9 binding energies of H, O and small molecules on Ru, Rh and Ir, derived from measurements, the mean absolute error was 0.33 eV (29% of the mean size) in rev-vdW-DF2, 0.49 (43%) in r²SCAN+rVV10, 0.33 (29%) in optB88-vdW and 0.29 (25%) in RPBE. In rev-vdW-DF2, all of them were too strong. RPBE's error is mostly that of NH₃ and two alkanes, which it binds too weakly or not at all. In rev-vdW-DF2, 7 differences between them of over 0.2 eV (0.61 on average) were 25% off, and 100% had the right sign. So rev-vdW-DF2 missed our pass mark (0.2 eV and 25%, with differences under 50% off and 85% right in sign). Trends between faces are barely tested. No measured case had a halogen, a precursor or a large ligand, or was on Mo or a compound.", "That check is of clean faces. Among spectators only two values were checked, water's binding among O on Ru and CO's barrier to burning among O on Rh (with 0.44 of a layer, against the measured 0.5), and the mean absolute error was 0.18 eV (20% of the mean size) in rev-vdW-DF2, 0.33 (37%) in r²SCAN+rVV10, 0.18 (21%) in optB88-vdW and 0.27 (30%) in RPBE. These are too few for a pass.", "A lower arrangement may exist. A fragment that is no step's reactant has seldom had such a start.", "Of 161 random states and tops on covered faces, a search twice as long from another seed found one lower by over 0.1 eV for 29 (18%), by 1.12 eV at most, and only a higher one for 25. It found one for 1 of the 2 that had none.", "In 14 random cases with no spin in the narrower cells, VASP's r²SCAN+rVV10 gave the saddles' heights over their two ends within 0.008 eV of this program's on average (1.0% of their mean size), and 0.04 eV at worst."], "search": "The learned potential PET-MAD relaxed 112 starts, and then 64 changes to the lowest. The starts brought the free molecule down onto the layer, so a lower form may lie behind a barrier. Another learned potential relaxed the lowest again, with more starts. DFT relaxed 5 of the proposed structures.", "reaction": "SiHCl3(g) → SiHCl3*", "its_energy_eV": {"covered": {"rev-vdW-DF2": -0.72, "r²SCAN+rVV10": -0.87, "optB88-vdW": -0.74, "RPBE": 0.19, "range": "1.06 eV, 168% of their mean size (0.15 eV without RPBE)", "signs": "differ, but only by RPBE's"}, "clean": {"rev-vdW-DF2": -0.47, "r²SCAN+rVV10": -0.54, "optB88-vdW": -0.55, "RPBE": 0.25}}, "rise_from_the_clean_face_eV": {"rev-vdW-DF2": -0.24, "r²SCAN+rVV10": -0.33, "optB88-vdW": -0.19, "RPBE": -0.06, "range": "0.27 eV, 132% of their mean size (0.14 eV without RPBE)", "signs": "agree"}, "in_rev-vdW-DF2": {"bonded": "Cl to 1 Ir", "bonded_on_the_clean_face": "no bond to the slab", "bonds_to_the_slab_Å": {"Cl5–Ir(l)": [2.52]}, "own_bonds_Å": {"Cl1–Si2": 2.04, "Si2–H3": 1.48, "Si2–Cl4": 2.05, "Si2–Cl5": 2.1}, "bader_charge_e": 0.09, "bader_charges_e": {"Cl1": -0.72, "Si2": 2.75, "H3": -0.59, "Cl4": -0.7, "Cl5": -0.65}, "work_function_eV": {"the_layer_alone": 5.57, "with_it": 5.08}, "wavenumbers_cm-1": "23 29 38 56 67 92 166 184 227 436 515 566 675 734 2161", "structure_Å": "Cl1 0.00 0.00 7.29; Si2 0.14 0.50 5.31; H3 -0.40 -0.54 4.41; Cl4 2.10 0.91 4.87; Cl5 -1.00 2.24 5.05; Ir(l) -0.88 2.71 2.58"}, "notes": ["SiHCl3* is bound differently on the clean face (no bond to the slab), so the two faces' values are of unlike states."], "doubts": ["Some of these results are doubtful; see the notes after them."], "notes_on_the_results": {"doubts": ["SiHCl3* moves distant atoms of the slab or the layer by up to 0.41 Å, so its energy may include a change of the face itself.", "On PET-MAD 41 of 112 starts of SiHCl3* broke up, so it may split as it lands. Its state is only the lowest that stayed whole."]}, "run_times": ["a search for a fragment's layers with the learned potential PET-MAD (132 atoms): 4,849 s on 16 vCPUs (AMD EPYC).", "anneals by molecular dynamics, and relaxations with a learned potential, and not DFT (126 atoms): 136 s on one shared H100.", "relaxations with a learned potential, and not DFT, 2 runs (126 to 131 atoms): 2 to 10 s each on one shared H100.", "rev-vdW-DF2 relaxation of a slab in our DFT code, 10 runs (126 to 131 atoms): 301 to 1,208 s each on 16 vCPUs (AMD EPYC, Intel Xeon).", "rev-vdW-DF2 single point on a slab in our DFT code, with a search for lower electronic states, 4 runs (126 to 131 atoms): 56 to 1,202 s each on 16 vCPUs (AMD EPYC, Intel Xeon).", "a search for a fragment's poses with the learned potential PET-MAD (131 atoms): 925 s on 16 vCPUs (AMD EPYC).", "r²SCAN+rVV10 single point on a slab in our DFT code, with a search for lower electronic states, 2 runs (126 to 131 atoms): 240 to 562 s each on 16 vCPUs (AMD EPYC, Intel Xeon).", "optB88-vdW single point on a slab in our DFT code, with a search for lower electronic states, 2 runs (126 to 131 atoms): 52 to 155 s each on 16 vCPUs (AMD EPYC, Intel Xeon).", "RPBE single point on a slab in our DFT code, with a search for lower electronic states, 2 runs (126 to 131 atoms): 150 to 182 s each on 16 vCPUs (Intel Xeon).", "rev-vdW-DF2 force constants of an adsorbate by finite differences in our DFT code (131 atoms): 893 s on 16 vCPUs (AMD EPYC)."]}